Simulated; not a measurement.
{"formula": "HfCoAl2", "space_group": "Cmcm", "property": "electric field gradients and quadrupole couplings", "method": {"name": "r²SCAN", "program": "dft", "known_error": "In our tests on 74 crystals, 83 quadrupole couplings of various elements lay typically 10% from the measured ones, and within 25% four times in five, though small ones can be far off."}, "notes": ["The gradients are for atoms at rest. Vzz is the tensor's principal value of largest size. A coupling is the size of eQVzz/h, for the isotope's tabulated quadrupole moment Q (Stone, IAEA, INDC(NDS)-0833, 2021).", "Spin–orbit coupling is left out, which can move the gradients at and beside Hf. In our tests it moved some heavy elements' by next to nothing, and Bi's in Bi₂Se₃ by over half.", "The remaining notes are on the crystal's structure and ground state.", "r²SCAN puts the magnetic metals Cr, Fe and Co too low in energy beside many of their compounds, so one that has been made can seem unstable, most of all where that element is among its competing phases."], "caution": "Some of these results are doubtful; see the notes after them.", "structure": {"cell": {"a": 3.963, "b": 9.323, "c": 6.605}, "sites": [["Hf", "4c", 0, 0.0682, 0.25], ["Co", "4c", 0, 0.7903, 0.25], ["Al", "8f", 0, 0.3538, 0.052]], "relaxed_in": "r²SCAN", "starting_structure": "a calculated one from the Alexandria database"}, "values": {"sites": {"Hf": {"Vzz_1e21_V_per_m2": -23.3, "asymmetry": 0.53, "isotope": "177Hf", "quadrupole_coupling_size_MHz": 1900, "highest_NQR_line_MHz": 395}, "Co": {"Vzz_1e21_V_per_m2": 2.92, "asymmetry": 0.42, "isotope": "59Co", "quadrupole_coupling_size_MHz": 29.7, "highest_NQR_line_MHz": 6.25}, "Al": {"Vzz_1e21_V_per_m2": 1.83, "asymmetry": 0.11, "Vzz_axis": "along b", "isotope": "27Al", "quadrupole_coupling_size_MHz": 6.48, "highest_NQR_line_MHz": 1.94}}}, "ground_state": {"method": "r²SCAN", "program": "dft", "energy_above_hull_meV_per_atom": 20, "magnetic_order": "none"}, "notes_on_the_results": {"notes": ["Among the atoms of Al, Vzz lies along 2 different directions.", "By Löwdin's projections, Al's p orbital along the axis of Vzz holds 0.76 electrons, and the two across it 0.84 each on average. These counts move charge from anions to cations, so they compare only between sites with like neighbours, and to about 0.03 electron. In our tests an imbalance of under 0.2 electron followed the gradient poorly.", "At Hf and Co, a coarser mesh of k-points may change the gradient by up to a quarter, or by 0.04 × 10²¹ V/m² where it is small."]}, "run_times": {"this_property": ["r²SCAN single point with electric field gradients, 2 runs (8 atoms): 12 s (1,470 k-points) and 21 s (3,240 k-points) on 16 vCPUs (AMD EPYC).", "r²SCAN single point (8 atoms, 800 k-points): 33 s on 4 vCPUs (AMD EPYC).", "Together these used 11 vCPU-minutes."]}}